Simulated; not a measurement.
{"formula": "BaCuTeF", "space_group": "P4/nmm", "property": "the band gap as a Kohn–Sham gap plus an explicit derivative discontinuity", "method": {"name": "the GLLB-SC potential, starting from the crystal as relaxed in r²SCAN", "program": "GPAW 26.7.0", "run_in": "GLLB-SC", "in_general": "Kuisma and colleagues' potential (2010) models exact exchange, and jumps when an electron is added. It runs self-consistently on the ground state's structure, in any antiferromagnetic order, without spin–orbit coupling. Against measured gaps (Tran and Blaha's list, 2017), at measured cells, ours err by 0.35 eV without bias for 29 common s–p semiconductors. They average 0.8 eV too high for 19 wide-gap insulators, and 0.9 too low for four copper(I) compounds. GPAW gives the levels and the discontinuity, and our own scripts find the band edges. Any check in JDFTx uses pseudopotentials from an atomic solver of our own, since it can't read GPAW's files."}, "structure": {"origin_choice": 2, "cell": {"a": 4.422, "c": 9.415}, "sites": [["Ba", "2c", 0.25, 0.25, 0.3433], ["Cu", "2a", 0.75, 0.25, 0], ["Te", "2c", 0.25, 0.25, 0.8401], ["F", "2b", 0.75, 0.25, 0.5]], "relaxed_in": "r²SCAN", "starting_structure": "a calculated one from the Materials Project"}, "values": {"band_gap_in_GLLB-SC_in_eV": 1.81, "excess_of_the_least_direct_gap_over_the_band_gap_in_GLLB-SC_in_eV": 0}, "notes_on_the_results": {"notes": ["Band gap in GLLB-SC, by GPAW, on the structure that r²SCAN gave: 1.81 eV, direct, at Γ.", "The Kohn–Sham levels lie 1.24 eV apart, and the derivative discontinuity raises the empty ones by 0.57 eV.", "Band gap in r²SCAN itself, by our DFT code in the ground state: 1.23 eV, direct, at Γ."]}, "run_times": {"this_calculation": ["GPAW, GLLB-SC ground state and band-edge search (8 atoms, 75 k-points): 60 s on 16 vCPUs (Intel Xeon)."]}}